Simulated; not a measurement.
{"material": "amorphous Ge₄₉Te₂₈Se₂₃", "family": "selector and phase-change alloys", "design": {"base": "Ge", "second": "Te", "second_percent": 28, "third": "Se", "third_percent": 23, "fourth": null, "fourth_percent": 0}, "nominal_atomic_percent": {"Ge": 49.0, "Se": 23.0, "Te": 28.0}, "method": "A learned potential (a NEP) cooled 6 melts of about 100 atoms (starting temperature 1200 K) at 0.7 to 2.1 K/ps, under 0.3 GPa, and another, PET-MAD, annealed them. r²SCAN+rVV10 then relaxed each glass's atoms and volume at 0 K. The melts were cooled under a load, which was chosen to bring six trial glasses near their measured densities. So fast a quench leaves more disorder than a real glass has, and the composition may really crystallise or unmix. The cells were relaxed in r²SCAN+rVV10 at one k-point, without spin, first by VASP and then more tightly by our DFT code, which moved a cell's atoms by up to 0.27 Å. The density, the neighbours, the spectrum and HSE06's levels are our DFT code's, of the cells as it left them. The moduli, the formation energy and any dielectric constant are VASP's, of the cells as VASP had left them. A cell counts as relaxed if no force is over 0.15 eV/Å. A learned potential proposes how the ions follow a strain or a field, and directions in which it slides are pinned. That can leave one cell's modulus a fifth too high. The moduli are Voigt's averages, an upper bound. Neighbours are counted within 0.4 Å of the sum of their covalent radii but not across four-membered rings, and their means are over the atoms. The mean bond length averages each kind of bond's median. The formation energy is from the elements' crystals and molecules, whose runs had their own cutoff and k-meshes, with no correction. The electrons' responses are plain r²SCAN's. The spectrum is our DFT code's, of independent electrons on a 2×2×2 mesh, with the empty bands raised by HSE06's shift. Tauc's line is fitted where α is 100,000 to 400,000 per cm. The index is at 1550 nm, from that spectrum alone. The index leaves out the defects' absorption, below the Tauc gap or under 0.25 eV in r²SCAN. A nearly gapless cell's index can be a fifth from the others'. The gap between a cell's HSE06 levels is left out where its gap at Γ in r²SCAN+rVV10 is under 0.25 eV, as such a cell may have a lower state with spin. In plain r²SCAN the mean gap of the cells whose HSE06 gaps are given is 0.48 eV at Γ, but 0.30 eV on the spectrum's mesh, so a gap at Γ can overstate a cell's band gap.", "check_against_measurements": {"summary": "Against measurements on chalcogenide films and glasses, this method's mean error, and its root-mean-square error in a change, were: density 3% low and 4% (32 cases, and 1 with no value); Young's modulus 14% low and 20% (32 cases); index 7% high and 11% (18 cases); dielectric constant κ 4% high and 24% (8 cases, and 2 with no value); Tauc gap 22% low and 29% (27 cases). Over amorphous materials of all sorts, they were 1% high and 2% for 50 bond lengths, and 1% high and 13% for 53 coordination numbers. Between like materials the Tauc gap did no better than predicting no change. There were too few cases to judge dielectric constant κ. No formation energy or thermal conductivity was compared. The check didn't have our DFT code's relaxation, spectra and levels, so the errors with those are untested.", "properties": {"density": {"bar": "met", "least_change_taken_as_resolved": "10%"}, "Young's modulus": {"bar": "missed, with an error in a change of 20%, against a bar of 13% and 44% for predicting no change", "least_change_taken_as_resolved": "22%"}, "refractive index": {"bar": "missed, with an error in a change of 11%, against a bar of 3.5% and 22% for predicting no change", "least_change_taken_as_resolved": "13%"}, "mean bond length": {"bar": "missed, with an error in a change of 2.7% among films, against a bar of 2% and 22% for predicting no change", "least_change_taken_as_resolved": "4%"}, "mean coordination number": {"bar": "missed, with an error in a change of 13% (15% among films), against a bar of 10% and 69% for predicting no change", "least_change_taken_as_resolved": "17%"}}, "failed": {"Tauc gap, between like materials": "an error in a change of 29%, against a bar of 9% and 24% for predicting no change"}}, "density_g_per_cm3": {"mean": 5.191, "standard_error": 0.028, "cells": 6}, "youngs_modulus_gpa": null, "refractive_index": {"mean": 4.193, "standard_error": 0.057, "cells": 6}, "tauc_gap_ev": {"mean": 0.542, "standard_error": 0.073, "cells": 6}, "mean_coordination": {"mean": 2.997, "standard_error": 0.023, "cells": 6}, "mean_bond_length_angstrom": {"mean": 2.608, "standard_error": 0.004, "cells": 6}, "formation_energy_ev_per_atom": {"mean": -0.017, "standard_error": 0.002, "cells": 6}, "reuss_lower_bound_on_youngs_modulus_gpa": null, "neighbours": {"Ge": {"Ge": {"number": 0.952, "median_distance_angstrom": 2.559}, "Se": {"number": 1.15, "median_distance_angstrom": 2.494}, "Te": {"number": 1.422, "median_distance_angstrom": 2.715}}, "Se": {"Ge": {"number": 2.449, "median_distance_angstrom": 2.494}}, "Te": {"Ge": {"number": 2.488, "median_distance_angstrom": 2.715}, "Te": {"number": 0.036, "median_distance_angstrom": 2.909}}}, "spectrum": {"note": "Near and below the gap it includes the defect states that so fast a quench leaves. There one cell's transition can dominate, and so coarse a mesh can exaggerate it. Points that those lowest transitions dominate are left out.", "photon_energy_ev": [1.0, 1.5, 2.0, 2.5, 3.0, 3.5], "epsilon_2": [5.535, 8.602, 11.193, 12.799, 14.545, 14.928]}, "each_cells_hse06_gap_between_levels_at_gamma_ev": [0.691, null, 0.691, 0.399, 0.713, 1.051], "hse06_shift_of_the_spectrum_ev": 0.285, "each_cells_refractive_index": [4.189, 4.359, 4.29, 4.336, 4.045, 4.05], "notes_on_the_results": {"why_null": "Values of youngs_modulus_gpa and reuss_lower_bound_on_youngs_modulus_gpa that aren't known to be sound are left out.", "remarks": ["1 of the 6 melts showed Bragg peaks at first, and ended amorphous only when cooled again, faster.", "Cell 2 gave no response to a field. As VASP had left it, its gap in r²SCAN is under 0.25 eV, which is too narrow for a finite field.", "Cell 3 gave no response to a field. As VASP had left it, its gap in r²SCAN is under 0.25 eV, which is too narrow for a finite field.", "Cell 4 gave no response to a field. As VASP had left it, its gap in r²SCAN is under 0.25 eV, which is too narrow for a finite field.", "HSE06's highest filled and lowest empty levels at Γ may be a defect's.", "HSE06's shift is how much further apart it puts the six levels on each side of the gap, on average, than r²SCAN does.", "Tauc's line is fitted to the cells' mean r²SCAN spectrum of independent electrons, raised by HSE06's shift, where α is 100,000 to 400,000 cm⁻¹.", "The cells that have a spectrum have a mean density of 5.191 g/cm³.", "These cells' mean spectrum absorbs at the index's wavelength (α is about 50,000 cm⁻¹), so that figure is the real part."]}, "run_times": ["melt and quench on a learned NEP in LAMMPS, and an anneal on PET-MAD-S 1.6, 6 runs (100 atoms): 1,043 to 1,456 s each on 4 vCPUs (AMD EPYC).", "r²SCAN+rVV10 relaxation in our DFT code, 6 runs (100 atoms): 49 to 279 s each on 8 vCPUs (AMD EPYC, Intel Xeon).", "r²SCAN optical spectrum and HSE06 levels in our DFT code, 6 runs (100 atoms): 102 to 342 s each on 16 vCPUs (AMD EPYC, Intel Xeon)."]}